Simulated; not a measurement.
{"formula": "Sr17Ge6N14", "space_group": "P-1", "property": "relaxed structure and formation energy", "method": {"name": "r²SCAN", "program": "dft", "known_error": "On compounds other than oxides and halides in our tests, it missed measured formation enthalpies by 0.06 eV per atom and volumes by 1.6% on average. Its competing phases and elements may have used any of our builds. Put on one zero, their energies agreed within 0.13 meV per atom in nine of ten, but about one magnetic run in fifty ended in another state."}, "notes": ["A learned potential took the relaxation's first steps, and DFT finished it. No distortion of lower symmetry was looked for, except any that an order of spins or orbitals brings, so the crystal may be unstable against one.", "The hull is built from a list of measured and predicted phases of these elements, in the same method. Most of those were relaxed by a learned potential and then loosely by DFT, which in a few left the potential's cell as it was.", "A label such as Sr1 counts that element's sites, in the structure's order.", "The formation energy is relative to fcc Sr (ferromagnetic in r²SCAN, unlike the real metal; the moments lower that metal by about 8 meV per Sr atom), diamond Ge and N₂ molecules.", "Our list of phases has no other structure of this formula, so none was compared."], "caution": "Some of these results are doubtful; see the notes after them.", "structure": {"cell": {"a": 7.583, "b": 9.716, "c": 11.663, "alpha": 103.45, "beta": 95.15, "gamma": 109.78}, "sites": [["Sr", "1a", 0, 0, 0], ["Sr", "2i", 0.0416, 0.6393, 0.901], ["Sr", "2i", 0.0792, 0.7686, 0.3813], ["Sr", "2i", 0.139, 0.9695, 0.7155], ["Sr", "2i", 0.1998, 0.5885, 0.5829], ["Sr", "2i", 0.3415, 0.0875, 0.2496], ["Sr", "2i", 0.3604, 0.7292, 0.1662], ["Sr", "2i", 0.4196, 0.3206, 0.5651], ["Sr", "2i", 0.4638, 0.3999, 0.1312], ["Ge", "1d", 0.5, 0, 0], ["Ge", "1f", 0.5, 0, 0.5], ["Ge", "2i", 0.1729, 0.3175, 0.8716], ["Ge", "2i", 0.2031, 0.3588, 0.331], ["N", "2i", 0.0597, 0.83, 0.162], ["N", "2i", 0.0786, 0.2946, 0.4539], ["N", "2i", 0.1011, 0.2032, 0.1866], ["N", "2i", 0.1565, 0.5369, 0.3207], ["N", "2i", 0.2453, 0.4902, 0.9953], ["N", "2i", 0.3257, 0.2988, 0.7655], ["N", "2i", 0.4667, 0.3815, 0.3536]], "relaxed_in": "r²SCAN", "before_relaxation": {"source": "a calculated one from the Open Quantum Materials Database", "space_group": "P-1", "cell": {"a": 7.57, "b": 9.719, "c": 11.672, "alpha": 103.27, "beta": 95.07, "gamma": 109.96}, "sites": [["Sr", "1a", 0, 0, 0], ["Sr", "2i", 0.0439, 0.6402, 0.9014], ["Sr", "2i", 0.0796, 0.7697, 0.3811], ["Sr", "2i", 0.1406, 0.9695, 0.7135], ["Sr", "2i", 0.1986, 0.5895, 0.5861], ["Sr", "2i", 0.3434, 0.0876, 0.2497], ["Sr", "2i", 0.3603, 0.7279, 0.1675], ["Sr", "2i", 0.4184, 0.3197, 0.5643], ["Sr", "2i", 0.4647, 0.3993, 0.1302], ["Ge", "1d", 0.5, 0, 0], ["Ge", "1f", 0.5, 0, 0.5], ["Ge", "2i", 0.1719, 0.3164, 0.8722], ["Ge", "2i", 0.2027, 0.3595, 0.3308], ["N", "2i", 0.0636, 0.8311, 0.1602], ["N", "2i", 0.0776, 0.2949, 0.455], ["N", "2i", 0.0998, 0.2022, 0.1863], ["N", "2i", 0.1542, 0.5379, 0.3187], ["N", "2i", 0.2466, 0.4911, 0.9958], ["N", "2i", 0.324, 0.2972, 0.7638], ["N", "2i", 0.4687, 0.3825, 0.3533]]}}, "values": {"formation_energy_eV_per_atom": -0.775, "energy_above_hull_meV_per_atom": 14, "cohesive_energy_eV_per_atom": 4.04, "band_gap_eV": 0.34, "gap_is_direct": false, "least_direct_gap_eV": 0.36, "density_g_per_cm3": 4.56, "volume_Å3_per_atom": 20.89, "magnetic_order": "none", "dimensions_of_bonding": 3, "is_polar": false, "nearest_neighbours_Å": {"Ge–N": 1.79, "Sr–N": 2.43, "Sr–Ge": 3.13}, "neighbours": {"Sr1": "4 N (2 at 2.43 and 2 at 2.88 Å, the nearest two 180° apart), 6 Sr (2 at 3.45, 2 at 3.55 and 2 at 3.56 Å) and 4 Ge (2 at 3.64 and 2 at 3.79 Å)", "Sr2": "5 N (4 at 2.49 to 2.77 and 1 at 3.14 Å), 4 Ge at 3.15 to 3.85 Å and 4 Sr at 3.49 to 3.70 Å", "Sr3": "4 N (3 at 2.44 to 2.76 and 1 at 3.16 Å) and 2 Ge at 3.13 and 3.17 Å [SrN₄, all to one side, with angles of 62 to 149°]", "Sr4": "4 N at 2.58 to 3.03 Å, 4 Ge (2 at 3.25 to 3.36 and 2 at 3.86 to 3.99 Å) and 6 Sr at 3.55 to 3.86 Å", "Sr5": "5 N at 2.47 to 3.00 Å", "Sr6": "3 N (2 at 2.58 and 1 at 2.62 Å), 3 Ge (1 at 3.14, 1 at 3.29 and 1 at 3.45 Å) and 4 Sr (2 at 3.45, 1 at 3.50 and 1 at 3.57 Å)", "Sr7": "4 N at 2.51 to 3.04 Å, 4 Sr (1 at 3.45, 1 at 3.47 and 2 at 3.49 Å) and 1 Ge at 3.56 Å", "Sr8": "5 N (4 at 2.54 to 2.69 and 1 at 3.06 Å) and 3 Ge (1 at 3.22, 1 at 3.30 and 1 at 3.31 Å)", "Sr9": "5 N at 2.64 to 2.99 Å, 4 Ge (3 at 3.17 to 3.34 and 1 at 3.94 Å) and 8 Sr at 3.49 to 3.97 Å", "Ge1": "12 Sr at 3.29 to 3.99 Å", "Ge2": "10 Sr at 3.17 to 3.98 Å [2 more Sr at 4.26 Å]", "Ge3": "3 N (2 at 1.79 and 1 at 1.82 Å) [GeN₃ trigonal plane]", "Ge4": "4 N at 1.87 to 1.92 Å [GeN₄ tetrahedron, angles 102 to 115°]", "N1 and N4": "1 Ge at 1.79 to 1.91 Å and 6 Sr at 2.48 to 3.14 Å", "N2, N5 and N7": "1 Ge at 1.82 to 1.92 Å and 5 Sr at 2.44 to 2.81 Å", "N3": "1 Ge at 1.87 Å and 5 Sr (4 at 2.43 to 2.58 and 1 at 2.99 Å)", "N6": "1 Ge at 1.79 Å and 5 Sr at 2.54 to 3.16 Å"}, "shortest_distances_of_other_pairs_Å": {"Sr–Sr": 3.12}, "lowest_mixture_of_other_formulas": [{"formula": "Sr2GeN2", "space_group": "P4_2/mbc", "share_of_atoms": 0.721, "formation_energy_eV_per_atom": -0.819, "structure_is_from": "the Materials Project"}, {"formula": "Sr2N", "space_group": "R-3m", "share_of_atoms": 0.216, "formation_energy_eV_per_atom": -0.683, "structure_is_from": "the Materials Project"}, {"formula": "Sr3Ge2N2", "space_group": "P2_1/m", "share_of_atoms": 0.063, "formation_energy_eV_per_atom": -0.81, "structure_is_from": "the Materials Project"}], "energy_above_that_mixture_meV_per_atom": 14}, "notes_on_the_results": {"notes": ["With a gap as narrow as this crystal's, r²SCAN can put the wrong valley lowest, as it does in Ge.", "Through its 3 to 5 N, each Sr shares a face with 0 to 1 Sr, edges with 3 to 6 Sr and 0 to 2 Ge, and corners with 6 to 12 Sr (Sr–N–Sr 80 to 175°) and 0 to 4 Ge. Through its 3 N, Ge3 shares edges with 4 Sr, and corners with 8 Sr. Through its 4 N, Ge4 shares edges with 8 Sr, and corners with 5 Sr.", "No moments survive from a start with parallel spins.", "The band gap is indirect, from the zone-boundary point k = (0, 0.5, 0) to Γ. The least direct gap lies at Γ. Here k is in the reciprocal axes of the conventional cell.", "In r²SCAN, a gap as narrow as this crystal's is often half the real one, or less."]}, "run_times": {"relaxation_and_ground_state": ["The learned potential PET-MAD, first guess at the structure, which DFT may not use (37 atoms): 15 s on 4 vCPUs (AMD EPYC).", "r²SCAN single point, 4 runs (37 atoms): from 19 s (60 k-points) to 54 s (18 k-points, spin-polarised) on 16 vCPUs, summing to 1.9 min.", "r²SCAN relaxation (37 atoms, 36 k-points, 6 steps): 48 s on 16 vCPUs (Intel Xeon).", "r²SCAN single point with band energies, 2 runs (37 atoms, 36 k-points): 37 s (bands at 29 k-points) and 39 s (bands at 102 k-points) on 16 vCPUs.", "Together these used 64 vCPU-minutes."]}}